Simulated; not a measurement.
{"formula": "Ag2Ga2TeSe3", "space_group": "C2", "property": "dielectric response", "method": {"name": "r²SCAN perturbation theory for the field, and r²SCAN+rVV10 finite displacements for the vibrations, at 0 K", "program": "dft"}, "notes": ["In our tests on crystals that have gaps under 1.5 eV and no Pb or Bi, the electronic permittivity was up to 40% off.", "The indices and the reflectance, at normal incidence, hold well below the gap and above the vibrations, and the polarisability is by Clausius and Mossotti's relation. A single permittivity is a mean over directions, and the single index and the reflectance follow from the mean electronic permittivity. The principal indices are listed lowest first, and the birefringence is their spread.", "Tensors have x along a and y in the plane of a and b, and a Born tensor is that of the atom at its site's listed position, with a row for each direction of the field. An element's sites are numbered in the structure's order.", "The listed frequencies are harmonic, at Γ and transverse, with each degenerate set given once. Stability away from Γ wasn't calculated.", "The static permittivity is for a cell that keeps its shape, so it leaves out any part from a piezoelectric strain.", "The values leave out spin–orbit coupling.", "The remaining notes are on the crystal's structure and ground state.", "r²SCAN+rVV10 puts Cu's and Ag's filled d levels too high, so such a compound's gap is typically 0.6 to 1.1 eV too narrow, and can close."], "caution": "Some of these results are doubtful; see the notes after them.", "values": {"static_permittivity": 10.9, "electronic_permittivity": 8.3, "ionic_permittivity": 2.64, "refractive_index": 2.88, "principal_refractive_indices": [2.861, 2.881, 2.903], "birefringence": 0.042, "reflectance_below_the_gap": 0.235, "electronic_polarisability_Å3_per_formula_unit": 34.9, "static_permittivity_tensor": [[10.8, 0, 0.1], [0, 10.9, 0], [0.1, 0, 11.1]], "electronic_permittivity_tensor": [[8.19, 0, 0.04], [0, 8.3, 0], [0.04, 0, 8.42]], "born_charges_e": [{"site": "Ag", "mean": 1.17, "tensor": [[1.02, 0.01, -0.1], [-0.1, 1.24, 0.12], [-0.08, -0.02, 1.23]]}, {"site": "Ga", "mean": 2.7, "tensor": [[2.75, 0.16, 0.11], [-0.18, 2.64, 0.3], [0.05, -0.29, 2.7]]}, {"site": "Te", "mean": -1.52, "tensor": [[-1.07, 0, -0.19], [0, -1.29, 0], [-0.28, 0, -2.21]]}, {"site": "Se1", "mean": -2.08, "tensor": [[-2.8, 0, 0.39], [0, -1.79, 0], [0.52, 0, -1.66]]}, {"site": "Se2", "mean": -2.06, "tensor": [[-1.83, 0.61, -0.11], [0.71, -2.35, 0.33], [-0.09, 0.37, -1.99]]}], "infrared_active_frequencies_cm-1": [19, 24, 54, 55, 75, 78, 121, 130, 136, 147, 149, 156, 160, 166, 185, 221, 223, 236, 236, 239, 240], "permittivity_that_each_adds": [0.08, 0.03, 0.01, 0.0, 0.02, 0.04, 0.13, 0.14, 0.13, 0.03, 0.18, 0.1, 0.17, 0.0, 0.04, 0.05, 0.38, 0.48, 0.22, 0.01, 0.39], "other_optical_frequencies_cm-1": [], "highest_polar_longitudinal_frequency_cm-1": 262}, "structure": {"cell": {"a": 12.629, "b": 6.01, "c": 6.144, "beta": 117.71}, "sites": [["Ag", "4c", 0.1343, 0, 0.8754], ["Ga", "4c", 0.1276, 0.4748, 0.3867], ["Te", "2a", 0, 0.7146, 0], ["Se", "2b", 0, 0.2561, 0.5], ["Se", "4c", 0.251, 0.2306, 0.286]], "relaxed_in": "r²SCAN+rVV10", "starting_structure": "a calculated one from the Materials Project"}, "ground_state": {"method": "r²SCAN+rVV10", "program": "dft", "energy_above_hull_meV_per_atom": 12, "magnetic_order": "none"}, "notes_on_the_results": {"notes": ["The least direct gap is only 0.82 eV in r²SCAN, whose gaps are usually too narrow, so the electronic permittivity and the figures that follow from it may be too large. In our tests r²SCAN's ε∞ was 7% above measurement in GaAs, but 29% in Cu₂O, whose band edge has d states.", "Of the 2.64 that the ions add to the mean permittivity, 0.48 comes from the vibration at 236 cm⁻¹ (kinetic energy 50% Se and 50% Ga), 0.39 from that at 240 cm⁻¹ (57% Se and 43% Ga) and 0.38 from that at 223 cm⁻¹ (44% Ga, 43% Se and 13% Te). The lowest vibration that adds 0.1 or more is at 121 cm⁻¹ (47% Ag, 26% Te and 18% Ga), and adds 0.13. The polar vibrations' mean frequency, weighted by what each adds and taken over inverse squares, is 140 cm⁻¹. That leaves out those under 24 cm⁻¹, which together add only 0.08.", "The lowest optical vibration's kinetic energy is 62% Ag, 19% Se and 14% Te, and the highest one's 57% Se and 43% Ga.", "The lowest frequency is too near zero to tell whether the crystal would distort, since for such a vibration a real one under 20 cm⁻¹ can't be told from an imaginary one."], "on_the_method": {"known_error": "In our tests against measurements, in r²SCAN, electronic permittivities over 5, in transition metals' compounds, were typically 16% too high (12 crystals), and static ones under 20 in those compounds were 13% off (10, mostly measured at room temperature)."}}, "run_times": {"this_property": ["r²SCAN+rVV10 finite-difference Γ-point phonons with their ground state (8 atoms, 120 k-points): 12 min on 4 vCPUs (Intel Xeon Platinum 8259CL).", "r²SCAN DFPT permittivity and Born charges with their ground state (8 atoms, 120 k-points, 7×7×7 k-mesh for the density and further k-points of its own for the field's response): 8.1 min on 4 vCPUs (AMD EPYC).", "Together these used 82 vCPU-minutes."]}}